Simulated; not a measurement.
{"material": "amorphous SiO₂/largely crystalline HfO₂ with an oxide layer of 50% Ba and 50% Y", "family": "dipole layers between amorphous silica and largely crystalline hafnia", "design": {"dopant": "Y", "codopant": "Ba", "share": 50}, "added_cations_1e14_per_cm2": {"Ba": 3.63, "Y": 3.63}, "method": "Learned potentials made this structure. NEP89 quenched the two films, and PET-MAD relaxed them, and then, with every mass set to 25 u, melted the middle of the stack at 5000 K, held it at 3200 K for 4.5 ps, cooled it to 1400 K in 9 ps and then to 100 K, and relaxed it. r²SCAN at 500 eV (PAW, Γ point, dipole correction) then relaxed it for up to 12 steps, towards 0.12 eV/Å. Atoms tagged 0 stayed where the potentials put them, and those tagged 2 moved as one body. The undoped stacks' and crystalline oxides' values were calculated beforehand in the DFT code, with the same PAW files. A threshold shift is the vacuum step of a blank, which is the same stack with a layer of HfO₂, less this stack's.", "check_against_measurements": "This method missed its check: for six elements, differences between mean shifts were 0.32 V off, where 0.25 was allowed and predicting no change gives 0.44. That supports a large change's direction, and not its size. The other quantities are unchecked. No measured shift was compared for Ba. Measured with Y alone, in other stacks: −0.14 V for 0.1 nm of its oxide, and −0.22 V for 0.7 nm (Zheng et al., IEEE Transactions on Electron Devices, 2022).", "limits": "There is no silicon channel, gate metal or fixed charge, and the layer was put at the interface by hand. The potentials have no explicit long-range electrostatics. PET-MAD's energies favour large dipoles more than r²SCAN's do, so it probably exaggerates differences between layers. The slab's free faces can set its gap. The melt's height is fixed by an assumed volume for each oxide, which the added thickness mostly repeats.", "note": "This is one small glass. Its step scatters from glass to glass by 0.6 to 1.2 V, depending on the layer, so only the mean of many is a prediction. A state's shares are as the DFT code divides it among the atoms, and another division would give other shares.", "zero_of_the_shifts": "The blank only adds HfO₂ to HfO₂, which should shift nothing, yet its vacuum step lies 0.26 ± 0.05 V from that of the stack with no layer, for an unknown cause. So the zero of these shifts is unsure by about that much, and those from the blank were mostly more negative than the measured ones.", "threshold_shift_of_all_cells_V": {"mean": -1.091, "standard_error": 0.063, "cells": 128, "mean_from_the_stack_with_no_layer": -0.827}, "r2SCAN": {"vacuum_step_hafnia_less_silica_eV": -0.13, "slab_gap_eV": 4.169, "highest_filled_state_shares": {"Si": 0.0, "O": 0.95, "Hf": 0.05, "Ba": 0.0, "Y": 0.0}, "lowest_empty_state_shares": {"Si": 0.1, "O": 0.57, "Hf": 0.03, "Ba": 0.1, "Y": 0.2}, "threshold_shift_V": -1.289, "largest_force_left_eV_per_angstrom": 0.592, "dopants": {"Ba": {"effective_coordination_number": 5.72, "oxygen_bond_angstrom": 2.728, "share_of_its_oxygens_on_Si": 0.82, "share_of_its_oxygens_on_Hf": 0.36}, "Y": {"effective_coordination_number": 5.65, "oxygen_bond_angstrom": 2.286, "share_of_its_oxygens_on_Si": 0.9, "share_of_its_oxygens_on_Hf": 0.2}}, "Si_O_Si_bridges": 38, "oxygens_on_one_Si": 20, "O_O_bonds": 0}, "structure_from_the_learned_potentials": {"cell_angstrom": [10.5, 10.5, 29.0], "elements": "Si O O Si Si Si Si O O Si Si O Si O O O O O O Si O O Si O O O O Si O Si O Si O O O O O O Si O O O Si O Si O Si Si O Si O Si Si O O Si O O O O O O O Si O Si O O O O O O O O O Hf Hf Hf O O O Hf O Hf O Hf O Hf Hf Hf O O O Hf O O Hf Hf O O Hf Hf O O O Hf O O Hf O O Hf O O O O O Hf Hf O O Hf O O Hf O O Hf Hf O O O O O O O O O O O Hf O O O Ba O Y O O O Ba O Ba O Y O O O Y Ba Y O", "tags": "000110000011010101110110011001011111011101001111100011011110010010101010121212222212222122112112112121211122111211212122112212222111211211211122111111111111111111", "positions_angstrom": [[0.76, 0.581, 5.707], [4.452, 4.374, 7.873], [8.65, 3.185, 6.596], [4.95, 4.608, 11.476], [9.886, 4.788, 10.3], [4.683, 7.5, 6.406], [5.706, 1.906, 5.8], [0.191, 9.733, 6.414], [2.17, 0.05, 5.054], [8.631, 1.666, 6.007], [6.18, 6.955, 10.389], [4.647, 7.606, 10.254], [9.533, 9.768, 7.556], [1.662, 10.325, 13.877], [4.379, 6.017, 5.794], [0.505, 3.833, 10.981], [1.183, 1.844, 6.632], [0.836, 0.651, 11.33], [8.652, 4.496, 11.304], [6.034, 2.304, 13.076], [5.341, 3.475, 5.535], [5.318, 10.25, 9.612], [5.932, 6.766, 15.795], [3.704, 10.429, 7.31], [3.813, 7.754, 7.762], [3.332, 0.103, 11.778], [10.292, 6.37, 10.14], [9.352, 4.511, 7.2], [2.787, 3.875, 5.896], [0.355, 0.104, 15.008], [4.206, 8.718, 5.416], [0.04, 5.197, 14.738], [10.226, 10.006, 9.019], [4.498, 6.8, 15.112], [5.143, 2.303, 14.374], [7.582, 1.938, 13.326], [7.197, 1.58, 5.257], [6.927, 7.356, 11.765], [3.302, 4.233, 9.022], [4.059, 5.412, 12.519], [8.646, 0.603, 7.249], [3.803, 3.801, 10.554], [1.56, 3.396, 6.844], [2.054, 3.38, 8.389], [3.358, 7.323, 9.262], [10.121, 9.201, 15.452], [0.831, 7.422, 10.814], [1.979, 0.761, 12.529], [2.02, 8.069, 9.833], [7.62, 7.162, 7.555], [9.89, 1.242, 5.014], [4.726, 0.668, 8.34], [4.499, 0.698, 10.764], [5.564, 1.32, 11.797], [8.622, 8.436, 7.552], [10.182, 10.194, 10.629], [7.114, 7.09, 9.083], [3.885, 1.55, 9.483], [7.252, 6.677, 14.783], [9.582, 4.357, 8.796], [0.354, 4.46, 6.565], [10.407, 8.704, 11.283], [4.675, 0.869, 5.08], [4.265, 4.461, 6.249], [8.866, 0.42, 11.188], [3.661, 10.243, 5.684], [2.852, 5.775, 9.295], [8.454, 5.859, 6.971], [1.534, 6.666, 12.025], [5.608, 1.663, 7.416], [6.061, 3.803, 12.354], [6.298, 7.531, 6.668], [2.089, 3.425, 18.029], [6.583, 1.559, 23.984], [7.508, 6.722, 18.221], [5.145, 1.558, 22.458], [6.137, 1.543, 18.793], [10.401, 5.053, 22.454], [6.258, 10.307, 22.171], [9.028, 5.052, 23.922], [3.732, 6.813, 21.979], [10.395, 1.557, 22.455], [10.156, 1.543, 20.247], [5.143, 8.559, 22.464], [3.73, 10.311, 21.976], [7.731, 10.306, 23.556], [8.99, 3.298, 21.971], [3.483, 6.781, 19.847], [7.733, 6.806, 23.556], [7.734, 3.303, 23.554], [4.903, 10.349, 18.373], [4.925, 6.834, 18.462], [3.772, 8.563, 23.936], [0.869, 5.045, 18.441], [10.168, 5.094, 20.124], [8.983, 6.808, 21.972], [3.502, 10.286, 19.834], [8.745, 10.333, 19.845], [1.331, 8.558, 23.983], [10.021, 7.117, 18.214], [2.481, 6.808, 23.561], [8.771, 3.264, 19.827], [6.266, 3.306, 22.163], [2.36, 1.587, 19.869], [9.779, 6.545, 14.176], [3.441, 3.331, 19.778], [1.017, 3.305, 22.163], [6.589, 5.054, 23.984], [0.903, 1.445, 18.396], [4.854, 1.561, 20.345], [4.884, 8.604, 20.294], [2.482, 3.305, 23.557], [7.378, 10.454, 18.245], [7.646, 5.017, 20.07], [1.01, 6.807, 22.17], [2.368, 8.529, 20.197], [1.008, 10.309, 22.17], [8.747, 6.816, 19.829], [2.478, 10.309, 23.56], [9.024, 8.558, 23.926], [7.356, 3.196, 18.238], [6.149, 8.608, 18.543], [3.774, 1.558, 23.932], [3.739, 3.304, 21.975], [6.18, 5.07, 18.609], [6.258, 6.808, 22.172], [1.337, 5.055, 23.983], [10.395, 8.558, 22.456], [5.15, 5.055, 22.459], [10.143, 8.54, 20.358], [7.59, 1.573, 20.203], [2.133, 10.179, 18.265], [8.98, 10.308, 21.969], [4.846, 3.252, 18.301], [10.076, 3.166, 18.258], [6.584, 8.557, 23.986], [2.328, 5.03, 19.985], [6.375, 8.203, 16.51], [1.331, 1.561, 23.985], [7.62, 8.569, 19.985], [0.949, 8.585, 18.775], [10.131, 10.244, 18.396], [3.777, 5.056, 23.928], [9.024, 1.552, 23.929], [7.912, 9.706, 13.175], [4.869, 5.018, 20.284], [8.017, 5.707, 12.988], [5.844, 5.367, 10.389], [9.826, 0.912, 14.026], [6.02, 5.294, 16.56], [3.806, 4.008, 15.755], [9.6, 4.036, 13.988], [8.716, 2.582, 16.019], [10.3, 5.259, 16.364], [8.992, 7.351, 16.233], [1.995, 2.308, 12.894], [2.018, 6.818, 18.275], [0.687, 1.118, 16.256], [9.591, 2.359, 12.327], [3.353, 7.895, 13.318], [2.072, 4.471, 12.332], [1.596, 4.996, 14.398]]}, "structure_after_r2SCAN": {"cell_angstrom": [10.5, 10.5, 29.0], "elements": "Si O O Si Si Si Si O O Si Si O Si O O O O O O Si O O Si O O O O Si O Si O Si O O O O O O Si O O O Si O Si O Si Si O Si O Si Si O O Si O O O O O O O Si O Si O O O O O O O O O Hf Hf Hf O O O Hf O Hf O Hf O Hf Hf Hf O O O Hf O O Hf Hf O O Hf Hf O O O Hf O O Hf O O Hf O O O O O Hf Hf O O Hf O O Hf O O Hf Hf O O O O O O O O O O O Hf O O O Ba O Y O O O Ba O Ba O Y O O O Y Ba Y O", "tags": "000110000011010101110110011001011111011101001111100011011110010010101010121212222212222122112112112121211122111211212122112212222111211211211122111111111111111111", "positions_angstrom": [[0.76, 0.581, 5.707], [4.452, 4.374, 7.873], [8.65, 3.185, 6.596], [4.985, 4.458, 11.503], [9.896, 4.675, 10.306], [4.683, 7.5, 6.406], [5.706, 1.906, 5.8], [0.191, 9.733, 6.414], [2.17, 0.05, 5.054], [8.631, 1.666, 6.007], [6.176, 6.991, 10.4], [4.6, 7.503, 10.236], [9.533, 9.768, 7.556], [1.77, 10.289, 13.712], [4.379, 6.017, 5.794], [0.547, 3.724, 10.878], [1.183, 1.844, 6.632], [0.919, 0.58, 11.218], [8.639, 4.352, 11.284], [6.083, 2.006, 12.935], [5.341, 3.475, 5.535], [5.354, 10.094, 9.456], [6.322, 6.727, 15.41], [3.704, 10.429, 7.31], [3.813, 7.754, 7.762], [3.383, -0.173, 11.614], [10.163, 6.311, 10.379], [9.352, 4.511, 7.2], [2.787, 3.875, 5.896], [0.512, 0.141, 14.816], [4.206, 8.718, 5.416], [0.336, 5.272, 14.559], [10.239, 9.927, 9.01], [4.861, 6.856, 14.86], [5.257, 2.012, 14.269], [7.664, 1.878, 13.221], [7.197, 1.58, 5.257], [7.083, 7.616, 11.576], [3.267, 4.286, 8.978], [4.152, 5.052, 12.718], [8.646, 0.603, 7.249], [3.777, 3.928, 10.472], [1.56, 3.396, 6.844], [2.054, 3.38, 8.389], [3.32, 7.309, 9.229], [10.325, 9.235, 15.281], [0.889, 7.352, 10.787], [2.134, 0.645, 12.341], [1.946, 8.049, 9.721], [7.62, 7.162, 7.555], [9.89, 1.242, 5.014], [4.726, 0.668, 8.34], [4.632, 0.422, 10.731], [5.733, 0.754, 11.862], [8.622, 8.436, 7.552], [10.236, 10.104, 10.62], [7.044, 6.967, 9.033], [4.046, 1.5, 9.602], [7.596, 6.625, 14.346], [9.582, 4.357, 8.796], [0.354, 4.46, 6.565], [10.478, 8.622, 11.321], [4.675, 0.869, 5.08], [4.265, 4.461, 6.249], [8.921, 0.325, 11.164], [3.661, 10.243, 5.684], [2.731, 5.8, 9.128], [8.454, 5.859, 6.971], [1.734, 6.53, 11.841], [5.608, 1.663, 7.416], [5.916, 3.255, 11.938], [6.298, 7.531, 6.668], [2.403, 3.416, 17.682], [6.896, 1.55, 23.597], [7.836, 6.702, 17.876], [5.458, 1.549, 22.071], [6.455, 1.529, 18.409], [10.713, 5.044, 22.067], [6.57, 10.298, 21.784], [9.341, 5.043, 23.535], [4.044, 6.804, 21.592], [10.708, 1.548, 22.068], [10.458, 1.538, 19.879], [5.455, 8.55, 22.077], [4.042, 10.302, 21.588], [8.043, 10.297, 23.169], [9.302, 3.288, 21.584], [3.812, 6.78, 19.447], [8.046, 6.796, 23.169], [8.046, 3.293, 23.167], [5.224, 10.327, 17.97], [5.253, 6.83, 18.042], [4.085, 8.554, 23.549], [1.189, 5.031, 18.115], [10.48, 5.1, 19.776], [9.296, 6.798, 21.584], [3.822, 10.281, 19.442], [9.056, 10.321, 19.47], [1.644, 8.549, 23.596], [10.35, 7.128, 17.879], [2.793, 6.798, 23.173], [9.069, 3.261, 19.476], [6.579, 3.297, 21.776], [2.685, 1.577, 19.514], [10.22, 6.691, 14.01], [3.759, 3.327, 19.402], [1.33, 3.296, 21.776], [6.902, 5.045, 23.597], [1.206, 1.46, 18.075], [5.174, 1.542, 19.947], [5.205, 8.584, 19.89], [2.795, 3.296, 23.17], [7.702, 10.436, 17.855], [7.952, 5.012, 19.713], [1.322, 6.798, 21.783], [2.694, 8.523, 19.812], [1.32, 10.299, 21.782], [9.074, 6.81, 19.481], [2.791, 10.3, 23.173], [9.337, 8.548, 23.539], [7.664, 3.202, 17.888], [6.472, 8.606, 18.169], [4.086, 1.549, 23.545], [4.051, 3.295, 21.588], [6.51, 5.06, 18.246], [6.571, 6.799, 21.785], [1.649, 5.046, 23.596], [10.707, 8.549, 22.069], [5.462, 5.046, 22.072], [10.454, 8.534, 19.986], [7.894, 1.555, 19.818], [2.454, 10.183, 17.882], [9.292, 10.299, 21.582], [5.167, 3.251, 17.929], [10.389, 3.183, 17.934], [6.897, 8.548, 23.599], [2.645, 5.034, 19.616], [6.86, 8.162, 16.106], [1.644, 1.552, 23.598], [7.926, 8.561, 19.6], [1.272, 8.587, 18.412], [10.458, 10.235, 18.058], [4.09, 5.047, 23.541], [9.336, 1.543, 23.542], [7.894, 9.695, 13.287], [5.179, 5.026, 19.888], [8.567, 6.15, 12.533], [5.982, 5.413, 10.701], [9.954, 0.946, 13.876], [6.444, 5.258, 16.169], [4.162, 3.974, 15.443], [10.078, 4.138, 13.644], [8.992, 2.778, 15.72], [10.447, 5.225, 16.13], [9.227, 7.393, 16.006], [2.352, 2.172, 12.664], [2.347, 6.814, 17.872], [0.928, 1.186, 15.987], [9.566, 2.28, 12.161], [2.904, 7.729, 13.756], [2.116, 4.306, 12.308], [1.925, 5.129, 14.367]]}, "run_times": ["melt and quench of 2 cells with the learned potential PET-MAD, 64 runs (162 atoms): 2,029 to 4,530 s each on 4 vCPUs (AMD EPYC, Intel Xeon).", "r²SCAN relaxation, 128 runs (162 atoms): 105 to 1,453 s each on 16 vCPUs (AMD EPYC, Intel Xeon).", "HSE06 single point, 4 runs (162 atoms): 361 to 460 s each on 16 vCPUs (AMD EPYC)."]}